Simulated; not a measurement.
{"material": "WC on 6H-SiC(000-1)", "family": "contacts to silicon carbide", "design": {"semiconductor": "6H-SiC", "face": "(000-1)", "contact": "WC"}, "name": "WC on 6H-SiC(000-1)", "semiconductor": "6H-SiC", "semiconductor_face": "(000-1)", "contact": "WC", "contact_structure": "WC type", "contact_space_group": "P-6m2", "spin": "none, so any magnetic order is left out", "terminating_element": null, "segregated_element": null, "method": "Periodic cells of alternating semiconductor and contact, each with two interfaces and its own orientation of the contact, which takes the strain. The learned potential PET-MAD chose each cell's endings and arrangement. Our DFT code then relaxed all but the semiconductor's middle in r²SCAN (PAW, 480 eV). A barrier joins r²SCAN's Fermi level to the bulk's HSE06 band edges through the electrostatic potential in that middle, with spin–orbit coupling in the valence edge. It is the named face's, and the interface energy is the mean of that face's and the opposite one's. The interface energy is against the bulk semiconductor and the strained contact, whose strain energy is the learned potential's, at the chemical potentials given, which are in the middle of any range that is left free, and against the pure element for any added atoms. That with no reservoir has each cell at the potentials that favour it least, of those that the two crystals allow. A relaxation has settled once its forces are under 0.12 eV/Å and the next step promises under 0.03 eV, or once they are under 0.35 eV/Å and two steps have gained under 0.03 eV.", "check_against_measurements": {"summary": "This method failed its comparison with measurements on such contacts. Against 8 published barriers of cleanly laid or reacted contacts on bare 6H-SiC, it was 0.39 eV off (root mean square), and 0.18 eV too high on average. Seven more, on oxygen-covered 3C-SiC, were 0.71 eV too low. Over all 15, the difference between two contacts was 0.51 eV off, which is worse than the 0.41 eV of predicting none, and had the right sign in only 12 of 23 pairs that differ by 0.2 eV or more. Most compounds, and interface energies, are unchecked. The calculated gaps are 0.11 to 0.14 eV under the measured ones in Hara's thesis (Kyoto University). So these values are this method's, and aren't known to be a real contact's.", "properties": {}}, "notes": ["on this polar face the barrier is rough, as the potential's slope in the semiconductor's middle is followed in a straight line to the face", "every interface is clean and at 0 K; the search lets the outer 3 to 4 Å of each crystal mix, which for a reactive metal can take up most or all of the contact, as that may be only 11 Å thick", "the search is short and can miss the lowest arrangement, and the barriers have no image lowering or band bending", "the k-mesh is shifted to leave out the zone's centre, so states at a band's very edge aren't sampled; a negative barrier means that the Fermi level lies in the band, and its size is rough", "VASP supplied the band edges' small steps from the k-mesh to the true extrema, and the spin–orbit shift", "the search could add or remove outer atoms, so the element that meets the contact needn't be the one that usually ends this face"], "electron_barrier_eV": 0.66, "hole_barrier_eV": 2.25, "hse06_band_gap_eV": 2.91, "interface_energy_J_per_m2": 3.01, "interface_energy_with_no_reservoir_J_per_m2": 3.3, "values_are": "means over the cells", "cells_without_a_result": 0, "barrier_standard_error_eV": 0.25, "barrier_standard_error_is": "from these cells' scatter", "chemical_potentials_against_the_elements_eV": {"Si": -0.48, "C": -0.23, "W": -0.23}, "cells": [{"contact_face": "(10-11)", "contact_strains_percent": [1.0, -2.1], "area_angstrom2": 65.6, "formula": "C110Si80W42", "electron_barrier_eV": 0.92, "hole_barrier_eV": 1.99, "interface_energy_J_per_m2": 3.61, "rough_electron_barrier_at_the_opposite_face_eV": 0.74, "k_mesh": [4, 4, 1], "largest_force_eV_per_angstrom": 0.199, "relaxation_settled": true, "thickest_mixed_layer_angstrom": 0.0, "contact_atoms": 80, "contact_atoms_over_3.6_angstrom_from_the_semiconductors": 54, "structure_from_the_learned_potential": {"lattice_angstrom": [[6.153, 5.329, 0.0], [-6.153, 5.329, 0.0], [-2.347, -2.738, 37.665]], "species": ["C", "C", "C", "C", "C", "C", "W", "W", "W", "W", "W", "W", "C", "C", "C", "C", "W", "C", "C", "W", "W", "W", "W", "W", "Si", "Si", "Si", "Si", "Si", "Si", "Si", "Si", "C", "C", "C", "C", "C", "C", "C", "C", "Si", "Si", "Si", "Si", "Si", "Si", "Si", "Si", "C", "C", "C", "C", "C", "C", "C", "C", "Si", "Si", "Si", "Si", "Si", "Si", "Si", "Si", "C", "C", "C", "C", "C", "C", "C", "C", "Si", "Si", "Si", "Si", "Si", "Si", "Si", "Si", "C", "C", "C", "C", "C", "C", "C", "C", "Si", "Si", "Si", "Si", "Si", "Si", "Si", "Si", "C", "C", "C", "C", "C", "C", "C", "C", "Si", "Si", "Si", "Si", "Si", "Si", "Si", "Si", "C", "C", "C", "C", "C", "C", "C", "C", "Si", "Si", "Si", "Si", "Si", "Si", "Si", "Si", "C", "C", "C", "C", "C", "C", "C", "C", "Si", "Si", "Si", "Si", "Si", "Si", "Si", "Si", "C", "C", "C", "C", "C", "C", "C", "C", "Si", "Si", "Si", "Si", "Si", "Si", "Si", "Si", "C", "C", "C", "C", "C", "C", "C", "C", "Si", "Si", "Si", "Si", "Si", "Si", "Si", "Si", "C", "C", "W", "W", "W", "W", "W", "W", "C", "C", "C", "C", "C", "C", "W", "W", "W", "W", "W", "W", "C", "C", "C", "C", "C", "C", "W", "W", "W", "W", "W", "W", "C", "C", "C", "C", "C", "C", "W", "W", "W", "W", "W", "W", "C", "C", "C", "C", "C", "C", "W", "W", "W", "W", "W", "W"], "cartesian_positions_angstrom": [[-1.435, 3.26, -14.613], [0.602, 8.569, -14.56], [-4.536, 5.924, -14.559], [3.669, 5.911, -14.55], [-0.408, 5.91, -14.551], [2.643, 3.258, -14.534], [-3.524, 4.013, -14.247], [-1.442, 9.339, -14.242], [-2.486, 6.685, -14.244], [-0.412, 1.348, -14.234], [1.614, 6.66, -14.172], [0.606, 4.007, -14.162], [-2.564, 5.168, -12.724], [-1.48, 7.831, -12.693], [5.725, 5.176, -12.692], [2.558, 7.837, -12.658], [-1.544, 3.252, -12.501], [0.528, 2.465, -12.49], [1.554, 5.122, -12.45], [-0.546, 5.891, -12.406], [3.748, 5.973, -12.374], [0.545, 8.592, -12.379], [-4.529, 5.939, -12.354], [2.708, 3.282, -12.331], [-0.032, 1.918, -10.501], [4.544, 4.452, -10.432], [1.471, 4.567, -10.41], [-3.099, 7.078, -10.368], [-4.564, 4.422, -10.331], [3.023, 7.157, -10.322], [0.089, 7.093, -10.296], [-1.446, 4.408, -10.288], [-0.03, 8.907, -9.856], [4.614, 6.239, -9.844], [-1.526, 6.227, -9.841], [-4.668, 6.231, -9.826], [3.028, 3.559, -9.812], [-3.048, 3.576, -9.716], [0.066, 3.576, -9.647], [1.566, 6.25, -9.623], [-4.636, 6.222, -7.904], [3.054, 3.55, -7.898], [4.61, 6.215, -7.903], [-0.008, 8.891, -7.902], [-1.529, 6.218, -7.885], [-3.064, 3.556, -7.834], [0.023, 3.549, -7.808], [1.548, 6.22, -7.788], [-1.542, 7.999, -7.292], [6.147, 5.329, -7.283], [-3.08, 5.345, -7.276], [3.091, 5.316, -7.246], [1.529, 8.014, -7.243], [-1.532, 2.652, -7.242], [1.551, 2.648, -7.237], [-0.007, 5.334, -7.222], [-3.077, 5.338, -5.357], [-1.539, 7.996, -5.364], [-1.537, 2.658, -5.343], [-0.005, 5.332, -5.332], [1.534, 8.004, -5.342], [-0.001, 0.0, -5.361], [1.547, 2.657, -5.341], [3.087, 5.323, -5.344], [-4.617, 6.211, -4.726], [3.081, 3.549, -4.724], [-3.074, 3.558, -4.728], [-1.542, 6.224, -4.726], [-0.006, 8.885, -4.729], [4.619, 6.214, -4.722], [0.003, 3.549, -4.722], [1.543, 6.219, -4.726], [-4.615, 6.217, -2.831], [3.077, 3.553, -2.831], [-3.077, 3.553, -2.831], [-1.538, 6.217, -2.831], [0.0, 8.882, -2.831], [4.615, 6.217, -2.831], [0.0, 3.553, -2.831], [1.538, 6.217, -2.831], [0.0, 1.776, -2.204], [1.538, 4.441, -2.204], [-4.615, 4.441, -2.204], [-3.077, 7.105, -2.204], [4.615, 4.441, -2.204], [3.077, 7.105, -2.204], [-1.538, 4.441, -2.204], [0.0, 7.105, -2.204], [0.0, 1.776, -0.317], [1.538, 4.441, -0.317], [-4.615, 4.441, -0.317], [-3.077, 7.105, -0.317], [4.615, 4.441, -0.317], [3.077, 7.105, -0.317], [-1.538, 4.441, -0.317], [0.0, 7.105, -0.317], [-3.077, 5.329, 0.307], [-1.538, 7.993, 0.307], [-1.538, 2.664, 0.307], [0.0, 5.329, 0.307], [1.538, 7.993, 0.307], [0.0, 0.0, 0.307], [1.538, 2.664, 0.307], [3.077, 5.329, 0.307], [-3.077, 5.329, 2.2], [-1.538, 7.993, 2.2], [-1.538, 2.664, 2.2], [0.0, 5.329, 2.2], [1.538, 7.993, 2.2], [0.0, 0.0, 2.2], [1.538, 2.664, 2.2], [3.077, 5.329, 2.2], [0.0, 1.776, 2.831], [1.538, 4.441, 2.831], [-4.615, 4.441, 2.831], [-3.077, 7.105, 2.831], [4.615, 4.441, 2.831], [3.077, 7.105, 2.831], [-1.538, 4.441, 2.831], [0.0, 7.105, 2.831], [0.006, 1.774, 4.714], [1.544, 4.443, 4.714], [-4.621, 4.436, 4.72], [-3.079, 7.098, 4.718], [4.618, 4.436, 4.715], [3.08, 7.107, 4.719], [-1.542, 4.442, 4.719], [-0.005, 7.104, 4.721], [-4.615, 6.207, 5.355], [3.083, 3.544, 5.339], [-3.084, 3.557, 5.353], [-1.544, 6.216, 5.362], [-0.006, 8.877, 5.366], [4.625, 6.212, 5.339], [0.004, 3.556, 5.332], [1.538, 6.222, 5.342], [0.004, 3.559, 7.207], [4.633, 6.206, 7.217], [3.084, 3.538, 7.218], [1.534, 6.228, 7.221], [-3.092, 3.563, 7.239], [-4.61, 6.199, 7.244], [-1.548, 6.215, 7.254], [-0.005, 8.874, 7.261], [-1.542, 2.667, 7.798], [3.079, 5.324, 7.798], [1.541, 2.653, 7.827], [-0.001, 5.338, 7.852], [1.529, 7.998, 7.896], [-6.136, 5.311, 7.91], [-1.542, 7.982, 7.917], [-3.079, 5.329, 7.924], [-1.545, 2.671, 9.647], [3.088, 5.328, 9.649], [1.549, 2.657, 9.697], [0.004, 5.346, 9.736], [1.524, 7.989, 9.803], [-6.12, 5.318, 9.836], [-1.567, 7.97, 9.835], [-3.092, 5.326, 9.853], [-0.008, 3.55, 10.239], [4.631, 6.232, 10.249], [1.566, 6.204, 10.33], [3.045, 3.597, 10.353], [-3.061, 3.514, 10.39], [-4.614, 6.271, 10.49], [-1.527, 6.171, 10.494], [-0.037, 8.845, 10.526], [0.154, 3.526, 12.051], [4.42, 6.4, 12.054], [2.03, 6.165, 12.142], [2.709, 3.778, 12.212], [-2.863, 3.247, 12.261], [-1.564, 5.778, 12.399], [-0.382, 8.651, 12.43], [1.515, 1.427, 12.472], [-0.482, 6.95, 13.599], [0.556, 9.626, 13.724], [0.507, 5.042, 13.914], [-2.503, 7.665, 13.931], [-3.549, 5.004, 13.941], [4.593, 4.965, 13.988], [-0.744, 2.367, 13.978], [1.509, 7.729, 13.99], [0.468, 3.509, 15.466], [-0.544, 0.852, 15.495], [1.522, 6.17, 15.524], [-2.599, 6.147, 15.524], [-3.622, 3.503, 15.563], [-1.584, 8.801, 15.565], [1.496, 1.621, 15.774], [-0.549, 6.917, 15.83], [2.529, 4.257, 15.819], [0.464, 9.611, 15.846], [-1.576, 4.258, 15.852], [3.539, 6.92, 15.866], [3.512, 5.408, 17.432], [-1.615, 2.755, 17.434], [0.434, 8.084, 17.424], [-0.584, 5.421, 17.42], [-4.696, 5.439, 17.409], [2.472, 2.748, 17.404], [-0.594, 0.857, 17.729], [0.43, 3.514, 17.712], [-3.672, 3.521, 17.739], [1.459, 6.176, 17.731], [-2.649, 6.18, 17.72], [-1.624, 8.84, 17.734], [-0.634, 10.006, 19.32], [0.389, 2.011, 19.32], [2.441, 7.337, 19.319], [1.411, 4.667, 19.314], [-2.687, 4.677, 19.318], [-1.664, 7.336, 19.312], [-4.741, 5.437, 19.629], [2.434, 2.766, 19.626], [-1.66, 2.77, 19.638], [3.465, 5.432, 19.634], [-0.638, 5.432, 19.63], [0.387, 8.099, 19.63], [1.372, 9.259, 21.215], [-3.756, 6.588, 21.217], [4.457, 6.593, 21.234], [3.426, 3.924, 21.214], [-0.68, 3.922, 21.234], [0.342, 6.59, 21.209], [-2.728, 4.682, 21.528], [-1.709, 7.351, 21.521], [0.34, 2.021, 21.543], [5.47, 4.694, 21.535], [1.366, 4.68, 21.524], [2.404, 7.352, 21.52]]}, "structure_relaxed_in_r2scan": {"lattice_angstrom": [[6.153, 5.329, 0.0], [-6.153, 5.329, 0.0], [-2.513, -2.724, 37.734]], "species": ["C", "C", "C", "C", "C", "C", "W", "W", "W", "W", "W", "W", "C", "C", "C", "C", "W", "C", "C", "W", "W", "W", "W", "W", "Si", "Si", "Si", "Si", "Si", "Si", "Si", "Si", "C", "C", "C", "C", "C", "C", "C", "C", "Si", "Si", "Si", "Si", "Si", "Si", "Si", "Si", "C", "C", "C", "C", "C", "C", "C", "C", "Si", "Si", "Si", "Si", "Si", "Si", "Si", "Si", "C", "C", "C", "C", "C", "C", "C", "C", "Si", "Si", "Si", "Si", "Si", "Si", "Si", "Si", "C", "C", "C", "C", "C", "C", "C", "C", "Si", "Si", "Si", "Si", "Si", "Si", "Si", "Si", "C", "C", "C", "C", "C", "C", "C", "C", "Si", "Si", "Si", "Si", "Si", "Si", "Si", "Si", "C", "C", "C", "C", "C", "C", "C", "C", "Si", "Si", "Si", "Si", "Si", "Si", "Si", "Si", "C", "C", "C", "C", "C", "C", "C", "C", "Si", "Si", "Si", "Si", "Si", "Si", "Si", "Si", "C", "C", "C", "C", "C", "C", "C", "C", "Si", "Si", "Si", "Si", "Si", "Si", "Si", "Si", "C", "C", "C", "C", "C", "C", "C", "C", "Si", "Si", "Si", "Si", "Si", "Si", "Si", "Si", "C", "C", "W", "W", "W", "W", "W", "W", "C", "C", "C", "C", "C", "C", "W", "W", "W", "W", "W", "W", "C", "C", "C", "C", "C", "C", "W", "W", "W", "W", "W", "W", "C", "C", "C", "C", "C", "C", "W", "W", "W", "W", "W", "W", "C", "C", "C", "C", "C", "C", "W", "W", "W", "W", "W", "W"], "cartesian_positions_angstrom": [[-1.295, 3.276, -14.685], [0.746, 8.59, -14.625], [-4.393, 5.944, -14.632], [3.82, 5.939, -14.626], [-0.272, 5.928, -14.614], [2.786, 3.284, -14.611], [-3.38, 4.031, -14.328], [-1.311, 9.358, -14.345], [-2.356, 6.7, -14.339], [-0.273, 1.37, -14.348], [1.768, 6.698, -14.266], [0.751, 4.031, -14.28], [-2.466, 5.198, -12.786], [-1.371, 7.85, -12.811], [5.863, 5.199, -12.825], [2.667, 7.884, -12.711], [-1.378, 3.304, -12.58], [0.712, 2.541, -12.669], [1.679, 5.149, -12.503], [-0.433, 5.915, -12.532], [3.866, 6.018, -12.472], [0.636, 8.615, -12.506], [-4.445, 5.97, -12.495], [2.812, 3.315, -12.464], [-0.125, 1.909, -10.509], [4.546, 4.473, -10.437], [1.458, 4.566, -10.466], [-3.078, 7.087, -10.426], [-4.549, 4.417, -10.37], [3.055, 7.116, -10.369], [0.078, 7.103, -10.32], [-1.48, 4.394, -10.347], [-0.024, 8.91, -9.836], [4.619, 6.226, -9.72], [-1.53, 6.222, -9.81], [-4.676, 6.242, -9.867], [3.021, 3.567, -9.82], [-3.061, 3.552, -9.704], [0.057, 3.582, -9.668], [1.558, 6.244, -9.65], [-4.641, 6.224, -7.918], [3.046, 3.552, -7.9], [4.61, 6.211, -7.855], [-0.006, 8.887, -7.894], [-1.533, 6.213, -7.889], [-3.074, 3.547, -7.847], [0.017, 3.549, -7.83], [1.542, 6.214, -7.814], [-1.549, 7.998, -7.288], [6.155, 5.323, -7.26], [-3.089, 5.342, -7.279], [3.078, 5.312, -7.229], [1.525, 8.002, -7.234], [-1.536, 2.658, -7.226], [1.544, 2.647, -7.236], [-0.009, 5.331, -7.221], [-3.083, 5.336, -5.365], [-1.543, 7.995, -5.367], [-1.54, 2.66, -5.342], [-0.008, 5.329, -5.34], [1.53, 7.998, -5.346], [0.002, -0.003, -5.356], [1.541, 2.655, -5.347], [3.077, 5.319, -5.342], [-4.618, 6.212, -4.72], [3.076, 3.546, -4.718], [-3.079, 3.557, -4.723], [-1.546, 6.221, -4.725], [-0.008, 8.881, -4.723], [4.616, 6.212, -4.718], [0.001, 3.55, -4.716], [1.537, 6.217, -4.718], [-4.615, 6.217, -2.831], [3.077, 3.553, -2.831], [-3.077, 3.553, -2.831], [-1.538, 6.217, -2.831], [0.0, 8.882, -2.831], [4.615, 6.217, -2.831], [0.0, 3.553, -2.831], [1.538, 6.217, -2.831], [0.0, 1.776, -2.204], [1.538, 4.441, -2.204], [-4.615, 4.441, -2.204], [-3.077, 7.105, -2.204], [4.615, 4.441, -2.204], [3.077, 7.105, -2.204], [-1.538, 4.441, -2.204], [0.0, 7.105, -2.204], [0.0, 1.776, -0.317], [1.538, 4.441, -0.317], [-4.615, 4.441, -0.317], [-3.077, 7.105, -0.317], [4.615, 4.441, -0.317], [3.077, 7.105, -0.317], [-1.538, 4.441, -0.317], [0.0, 7.105, -0.317], [-3.077, 5.329, 0.307], [-1.538, 7.993, 0.307], [-1.538, 2.664, 0.307], [0.0, 5.329, 0.307], [1.538, 7.993, 0.307], [0.0, 0.0, 0.307], [1.538, 2.664, 0.307], [3.077, 5.329, 0.307], [-3.077, 5.329, 2.2], [-1.538, 7.993, 2.2], [-1.538, 2.664, 2.2], [0.0, 5.329, 2.2], [1.538, 7.993, 2.2], [0.0, 0.0, 2.2], [1.538, 2.664, 2.2], [3.077, 5.329, 2.2], [0.0, 1.776, 2.831], [1.538, 4.441, 2.831], [-4.615, 4.441, 2.831], [-3.077, 7.105, 2.831], [4.615, 4.441, 2.831], [3.077, 7.105, 2.831], [-1.538, 4.441, 2.831], [0.0, 7.105, 2.831], [0.006, 1.773, 4.716], [1.542, 4.44, 4.715], [-4.62, 4.436, 4.721], [-3.079, 7.097, 4.718], [4.618, 4.436, 4.716], [3.08, 7.105, 4.722], [-1.541, 4.44, 4.721], [-0.005, 7.105, 4.722], [-4.616, 6.206, 5.353], [3.082, 3.543, 5.336], [-3.082, 3.554, 5.352], [-1.545, 6.215, 5.356], [-0.005, 8.878, 5.361], [4.626, 6.212, 5.34], [0.004, 3.553, 5.332], [1.536, 6.22, 5.339], [0.005, 3.554, 7.21], [4.633, 6.206, 7.225], [3.086, 3.535, 7.219], [1.532, 6.222, 7.222], [-3.087, 3.559, 7.244], [-4.612, 6.198, 7.247], [-1.547, 6.212, 7.252], [-0.004, 8.876, 7.26], [-1.536, 2.666, 7.81], [3.079, 5.321, 7.791], [1.543, 2.652, 7.826], [-0.003, 5.328, 7.845], [1.528, 7.994, 7.882], [-6.139, 5.312, 7.914], [-1.538, 7.98, 7.902], [-3.08, 5.327, 7.912], [-1.536, 2.666, 9.672], [3.082, 5.323, 9.646], [1.554, 2.652, 9.703], [-0.007, 5.327, 9.734], [1.516, 7.978, 9.79], [-6.133, 5.321, 9.856], [-1.561, 7.967, 9.825], [-3.094, 5.324, 9.843], [0.008, 3.544, 10.277], [4.608, 6.23, 10.267], [1.548, 6.191, 10.304], [3.061, 3.588, 10.34], [-3.069, 3.506, 10.368], [-4.611, 6.263, 10.499], [-1.528, 6.169, 10.469], [-0.035, 8.839, 10.527], [0.268, 3.503, 12.096], [4.331, 6.366, 12.077], [1.918, 6.115, 12.129], [2.778, 3.763, 12.222], [-2.938, 3.279, 12.234], [-1.549, 5.819, 12.383], [-0.34, 8.666, 12.438], [1.544, 1.404, 12.491], [-0.455, 6.983, 13.631], [0.62, 9.646, 13.713], [0.444, 5.08, 13.951], [-2.408, 7.661, 13.932], [-3.471, 4.969, 13.963], [4.679, 4.997, 14.027], [-0.814, 2.407, 13.994], [1.549, 7.723, 14.009], [0.478, 3.515, 15.454], [-0.528, 0.878, 15.499], [1.546, 6.175, 15.516], [-2.587, 6.184, 15.522], [-3.605, 3.516, 15.571], [-1.551, 8.818, 15.562], [1.51, 1.641, 15.804], [-0.526, 6.928, 15.859], [2.543, 4.274, 15.814], [0.505, 9.631, 15.861], [-1.56, 4.282, 15.9], [3.558, 6.931, 15.903], [3.508, 5.429, 17.435], [-1.624, 2.782, 17.451], [0.439, 8.107, 17.43], [-0.582, 5.443, 17.44], [-4.691, 5.464, 17.418], [2.477, 2.778, 17.397], [-0.584, 0.877, 17.739], [0.437, 3.536, 17.727], [-3.671, 3.544, 17.757], [1.46, 6.198, 17.744], [-2.646, 6.203, 17.729], [-1.612, 8.862, 17.734], [-0.641, 10.029, 19.313], [0.384, 2.036, 19.314], [2.433, 7.363, 19.327], [1.407, 4.694, 19.314], [-2.693, 4.705, 19.324], [-1.67, 7.362, 19.309], [-4.749, 5.466, 19.628], [2.43, 2.795, 19.617], [-1.671, 2.798, 19.639], [3.458, 5.459, 19.628], [-0.648, 5.459, 19.631], [0.379, 8.124, 19.629], [1.36, 9.288, 21.21], [-3.763, 6.62, 21.206], [4.442, 6.622, 21.218], [3.414, 3.953, 21.198], [-0.696, 3.956, 21.23], [0.335, 6.617, 21.209], [-2.75, 4.716, 21.516], [-1.724, 7.383, 21.503], [0.321, 2.056, 21.521], [5.453, 4.725, 21.512], [1.348, 4.712, 21.507], [2.38, 7.382, 21.513]]}}, {"contact_face": "(0001)", "contact_strains_percent": [5.6, 5.6], "area_angstrom2": 24.6, "formula": "C39Si27W15", "electron_barrier_eV": 0.41, "hole_barrier_eV": 2.5, "interface_energy_J_per_m2": 2.42, "rough_electron_barrier_at_the_opposite_face_eV": 2.21, "k_mesh": [6, 6, 1], "largest_force_eV_per_angstrom": 0.055, "relaxation_settled": true, "thickest_mixed_layer_angstrom": 0.0, "contact_atoms": 30, "contact_atoms_over_3.6_angstrom_from_the_semiconductors": 18, "structure_from_the_learned_potential": {"lattice_angstrom": [[4.615, 2.664, 0.0], [-4.615, 2.664, 0.0], [-0.004, -1.788, 36.162]], "species": ["C", "C", "C", "W", "W", "W", "C", "C", "C", "Si", "Si", "Si", "C", "C", "C", "Si", "Si", "Si", "C", "C", "C", "Si", "Si", "Si", "C", "C", "C", "Si", "Si", "Si", "C", "C", "C", "Si", "Si", "Si", "C", "C", "C", "Si", "Si", "Si", "C", "C", "C", "Si", "Si", "Si", "C", "C", "C", "Si", "Si", "Si", "C", "C", "C", "Si", "Si", "Si", "W", "W", "W", "C", "C", "C", "W", "W", "W", "C", "C", "C", "W", "W", "W", "C", "C", "C", "W", "W", "W"], "cartesian_positions_angstrom": [[-1.535, 4.448, -14.91], [0.003, 1.783, -14.91], [1.541, 4.448, -14.91], [3.08, 3.557, -13.446], [0.004, 3.557, -13.446], [-3.073, 3.557, -13.446], [1.54, 4.443, -12.25], [0.002, 1.778, -12.25], [-1.537, 4.443, -12.25], [1.54, 4.443, -10.415], [-1.537, 4.444, -10.415], [0.002, 1.78, -10.415], [0.0, 3.556, -9.759], [-3.075, 3.555, -9.76], [3.078, 3.556, -9.76], [-0.001, 3.558, -7.882], [-3.078, 3.557, -7.882], [3.076, 3.558, -7.882], [-0.001, 5.333, -7.241], [-1.54, 2.669, -7.243], [1.538, 2.669, -7.244], [-1.537, 2.668, -5.356], [0.001, 0.003, -5.355], [1.54, 2.667, -5.357], [1.54, 0.891, -4.715], [-1.538, 0.891, -4.716], [0.002, 3.555, -4.715], [1.538, 0.888, -2.831], [-1.538, 0.888, -2.831], [0.0, 3.553, -2.831], [0.0, 1.776, -2.204], [1.538, 4.441, -2.204], [-1.538, 4.441, -2.204], [0.0, 1.776, -0.317], [1.538, 4.441, -0.317], [-1.538, 4.441, -0.317], [-1.538, 2.664, 0.307], [0.0, 0.0, 0.307], [1.538, 2.664, 0.307], [-1.538, 2.664, 2.2], [0.0, 0.0, 2.2], [1.538, 2.664, 2.2], [0.0, 1.776, 2.831], [1.538, 4.441, 2.831], [-1.538, 4.441, 2.831], [-0.002, 1.774, 4.712], [1.537, 4.439, 4.712], [-1.54, 4.439, 4.712], [1.537, 0.886, 5.35], [-1.54, 0.886, 5.35], [-0.002, 3.551, 5.35], [-0.0, 3.549, 7.228], [-3.077, 3.549, 7.228], [-1.539, 0.885, 7.228], [-4.615, 2.661, 7.853], [-1.538, 2.661, 7.853], [1.538, 2.661, 7.853], [0.001, -0.001, 9.731], [-1.537, 2.663, 9.731], [1.539, 2.663, 9.731], [3.077, 1.777, 11.504], [-3.077, 1.777, 11.504], [0.0, 1.777, 11.504], [1.536, 2.665, 12.915], [-1.54, 2.665, 12.915], [-0.002, 0.0, 12.915], [-3.077, 1.775, 14.309], [3.076, 1.775, 14.309], [-0.001, 1.775, 14.309], [-1.54, 2.663, 15.703], [-0.002, -0.001, 15.703], [1.536, 2.663, 15.703], [3.076, 1.774, 17.101], [-0.0, 1.774, 17.101], [-3.077, 1.774, 17.101], [-1.54, 2.662, 18.493], [-0.002, -0.002, 18.493], [1.536, 2.662, 18.493], [3.077, 1.772, 19.906], [0.0, 1.772, 19.906], [-3.077, 1.772, 19.906]]}, "structure_relaxed_in_r2scan": {"lattice_angstrom": [[4.615, 2.664, 0.0], [-4.615, 2.664, 0.0], [-0.005, -1.82, 36.109]], "species": ["C", "C", "C", "W", "W", "W", "C", "C", "C", "Si", "Si", "Si", "C", "C", "C", "Si", "Si", "Si", "C", "C", "C", "Si", "Si", "Si", "C", "C", "C", "Si", "Si", "Si", "C", "C", "C", "Si", "Si", "Si", "C", "C", "C", "Si", "Si", "Si", "C", "C", "C", "Si", "Si", "Si", "C", "C", "C", "Si", "Si", "Si", "C", "C", "C", "Si", "Si", "Si", "W", "W", "W", "C", "C", "C", "W", "W", "W", "C", "C", "C", "W", "W", "W", "C", "C", "C", "W", "W", "W"], "cartesian_positions_angstrom": [[-1.533, 4.497, -14.895], [0.005, 1.832, -14.895], [1.543, 4.497, -14.895], [3.081, 3.592, -13.41], [0.004, 3.592, -13.41], [-3.073, 3.592, -13.41], [1.54, 4.455, -12.271], [0.002, 1.79, -12.271], [-1.536, 4.455, -12.271], [1.538, 4.433, -10.399], [-1.538, 4.433, -10.399], [-0.0, 1.768, -10.399], [-0.0, 3.545, -9.756], [-3.077, 3.545, -9.756], [3.076, 3.545, -9.756], [-0.0, 3.547, -7.874], [-3.077, 3.547, -7.874], [3.076, 3.547, -7.873], [-0.0, 5.324, -7.237], [-1.538, 2.659, -7.237], [1.538, 2.659, -7.237], [-1.538, 2.661, -5.352], [-0.0, -0.004, -5.352], [1.538, 2.66, -5.352], [1.538, 0.884, -4.71], [-1.538, 0.885, -4.71], [0.0, 3.549, -4.71], [1.538, 0.888, -2.831], [-1.538, 0.888, -2.831], [0.0, 3.553, -2.831], [0.0, 1.776, -2.204], [1.538, 4.441, -2.204], [-1.538, 4.441, -2.204], [0.0, 1.776, -0.317], [1.538, 4.441, -0.317], [-1.538, 4.441, -0.317], [-1.538, 2.664, 0.307], [0.0, 0.0, 0.307], [1.538, 2.664, 0.307], [-1.538, 2.664, 2.2], [0.0, 0.0, 2.2], [1.538, 2.664, 2.2], [0.0, 1.776, 2.831], [1.538, 4.441, 2.831], [-1.538, 4.441, 2.831], [-0.0, 1.775, 4.713], [1.538, 4.439, 4.713], [-1.539, 4.439, 4.713], [1.538, 0.886, 5.349], [-1.539, 0.886, 5.349], [-0.0, 3.551, 5.349], [-0.0, 3.551, 7.231], [-3.077, 3.551, 7.231], [-1.539, 0.886, 7.231], [-4.615, 2.662, 7.859], [-1.539, 2.662, 7.859], [1.538, 2.662, 7.859], [-0.0, -0.005, 9.732], [-1.539, 2.66, 9.732], [1.538, 2.66, 9.732], [3.076, 1.773, 11.519], [-3.077, 1.773, 11.519], [-0.0, 1.773, 11.519], [1.538, 2.672, 12.879], [-1.539, 2.672, 12.879], [-0.0, 0.008, 12.879], [-3.077, 1.781, 14.302], [3.076, 1.781, 14.302], [-0.0, 1.781, 14.302], [-1.539, 2.669, 15.683], [-0.0, 0.005, 15.683], [1.538, 2.669, 15.683], [3.076, 1.781, 17.098], [-0.0, 1.781, 17.098], [-3.077, 1.781, 17.098], [-1.539, 2.669, 18.471], [-0.0, 0.005, 18.471], [1.538, 2.669, 18.471], [3.077, 1.784, 19.892], [-0.0, 1.784, 19.892], [-3.077, 1.784, 19.892]]}}], "notes_on_the_results": {"notes": ["the search could add or remove atoms at the chemical potentials given, as if from a reservoir, and the interface energy includes what that gained; had the two crystals been their only source, with pure elements left over, the same cells would give 3.30 J/m², or less if those elements reacted in turn"]}, "run_times": ["structure search with the learned potential PET-MAD, 7 runs (81 to 249 atoms): 371 to 1,320 s each on 16 vCPUs (AMD EPYC).", "r²SCAN relaxation in our DFT code, 2 runs (81 to 232 atoms): 177 to 618 s each on 16 vCPUs (Intel Xeon).", "r²SCAN single point in our DFT code (232 atoms): 1,179 s on 16 vCPUs (Intel Xeon).", "r²SCAN single point in our DFT code (81 atoms): 71 s on 16 vCPUs (Intel Xeon)."]}